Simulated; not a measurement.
{"formula": "GeS", "space_group": "Pnma", "property": "relaxed structure and ground state", "method": {"name": "PBEsol", "program": "dft", "in_general": "The crystal is relaxed with density functional theory in a plane-wave PAW code, using PBEsol, a GGA functional, with spin. DFT starts from a learned potential's guess (PET-MAD or PET-OMat) where that lies near the starting structure, and from the starting structure too where the guess goes far. A few collinear magnetic orders are tried wherever a moment survives, and the relaxation keeps the starting symmetry unless such an order lowers it. All this is at 0 K, for perfectly ordered crystals, without zero-point energy, spin–orbit coupling, a Hubbard U or long-range dispersion forces."}, "structure": {"cell": {"a": 10.292, "b": 3.662, "c": 4.154}, "sites": [["Ge", "4c", 0.1192, 0.25, 0.1206], ["S", "4c", 0.3523, 0.25, 1.0052]], "relaxed_in": "PBEsol", "starting_structure": "a measured one from the Crystallography Open Database", "before_relaxation": {"space_group": "Pnma", "cell": {"a": 10.47, "b": 3.641, "c": 4.297}, "sites": [["Ge", "4c", 0.122, 0.25, 0.127], ["S", "4c", 0.3491, 0.25, 0.9989]]}}, "values": {"volume_Å3_per_atom": 19.57, "density_g_per_cm3": 4.44, "formation_energy_eV_per_atom": -0.308, "band_gap_eV": 0.82, "least_direct_gap_eV": 1.06, "magnetic_order": "none"}, "measured": ["Measured at an unlisted temperature: a = 10.470 Å, b = 3.641 Å and c = 4.297 Å (Bissert and Hesse, Acta Crystallographica B 34, 1322, 1978; COD 2107064). The relaxed volume is 4.4% smaller. In the measured cell, the relaxed fractional coordinates put every atom within 0.05 Å of its measured place."], "notes_on_the_results": {"notes": ["Relaxed GeS: space group Pnma, 8 atoms in the primitive cell, 19.57 Å³ per atom, 4.44 g/cm³", "Neighbours: Ge has 3 S at 2.45 Å [GeS₃ trigonal pyramid]. S has 3 Ge at 2.45 Å. The shortest Ge–Ge distance is 3.22 Å.", "The strongest bonds, judged by their lengths, form layers, and the shortest contact between those is Ge–S at 3.16 Å.", "Formation energy: −0.308 eV per atom, from Ge (space group Fd-3m) and orthorhombic S₈ (space group Fddd).", "Magnetism: no moments survive from a start with parallel spins.", "Band gap (PBEsol): 0.82 eV, indirect, from a point near k = (0, 0, 0.31) to Γ. The least direct gap is 1.06 eV, at Γ. Here k is in the reciprocal axes of the conventional cell."]}, "run_times": {"this_calculation": ["PBEsol single point (8 atoms, 60 k-points, spin-polarised): 5 s on 4 vCPUs (Intel Xeon).", "PBEsol relaxation, 3 runs (8 atoms): from 21 s (120 k-points, 8 steps) to 27 s (100 k-points, 13 steps) on 4 vCPUs (Intel Xeon), summing to 72 s.", "PBEsol single point with band energies, 4 runs (8 atoms, 168 k-points): from 6 s (bands at 30 k-points) to 10 s (bands at 7 k-points) on 4 vCPUs (Intel Xeon), summing to 33 s.", "Together these used 7.3 vCPU-minutes."]}}